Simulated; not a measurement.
{"formula": "La2RuInC", "space_group": "P4/mmm", "property": "plasma frequency and Fermi velocity", "method": {"name": "r²SCAN", "program": "The DFT code and BoltzTraP2 26.3.1", "known_error": "In our tests on 28 metals, its plasma frequencies missed the measured ones by 13% in the median and were mostly too high, most of all in the magnets Fe and FeSn, at 1.7 and 2.6 times the measured."}, "notes": ["BoltzTraP2 interpolated the bands from 180 irreducible k-points. The sums over the Fermi surface are at 300 K, without spin–orbit coupling. The plasma frequency is Drude's, unscreened. All electrons are taken to have one mean free path λ, which isn't calculated. Correlations that make electrons heavier are left out."], "structure": {"cell": {"a": 5.435, "c": 3.933}, "sites": [["La", "2e", 0, 0.5, 0.5], ["Ru", "1a", 0, 0, 0], ["In", "1c", 0.5, 0.5, 0], ["C", "1b", 0, 0, 0.5]], "relaxed_in": "r²SCAN", "starting_structure": "a calculated one from the Alexandria database"}, "values": {"plasma_frequency_eV": 3.88, "rms_fermi_velocity_1e5_m_per_s": 5.11, "resistivity_times_mean_free_path_1e-16_ohm_m2": 17.9, "lowest_plasma_frequency_eV": 3.77, "highest_plasma_frequency_eV": 4.09, "resistivity_times_mean_free_path_along_best_axis_1e-16_ohm_m2": 15.6, "resistivity_times_mean_free_path_along_worst_axis_1e-16_ohm_m2": 19.3}, "ground_state": {"method": "r²SCAN", "program": "dft", "energy_above_hull_meV_per_atom": 83, "magnetic_order": "none"}, "notes_on_the_results": {"notes": ["The plasma frequency is 3.77 eV in the ab plane and 4.09 along c, with a root mean square of 3.88. On their own k-mesh, these sums have 0.51 states per eV and atom at the Fermi level.", "The resistivity times λ is 19.3 × 10⁻¹⁶ Ω m² in the ab plane and 15.6 along c, with a harmonic mean of 17.9."]}, "run_times": {"this_property": ["r²SCAN single point with band energies, 3 runs (5 atoms, 350 k-points): from 15 s (bands at 180 k-points) to 25 s (bands at 320 k-points) on 4 vCPUs, summing to 57 s.", "BoltzTraP2, band interpolation and Boltzmann transport, 2 runs (5 atoms, 5 bands): 6 s (74 irreducible k-points) and 7 s (180 irreducible k-points) on 4 vCPUs (AMD EPYC).", "Together these used 4.7 vCPU-minutes."]}}